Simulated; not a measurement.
{"formula": "Cr2S3", "space_group": "R-3", "property": "phonon spectrum", "method": {"name": "harmonic phonons by finite displacements in r²SCAN", "program": "The DFT code for the forces and phonopy 4.13 for the interpolation, with our own scripts for the force constants and sums", "known_error": "In our tests of r²SCAN on magnetic insulators, mostly with a U, the highest optical frequency at Γ, without any longitudinal shift, was typically 1% from the measured one and at worst 35% (17 crystals), and the entropy, which lacks the spins' part, up to 22% too low (4)."}, "notes": ["The force constants are from frozen waves at 4 distinct wavevectors, on a superlattice that is at least 11 Å across.", "The LO–TO splitting is from Born charges and ε∞ found by perturbation theory with PBEsol+U, on the crystal as relaxed in PBEsol+U, with a U of 2.8 eV on Cr, so the longitudinal modes and the highest frequency are less sure than the rest.", "The optical frequencies at Γ are without the shift of the longitudinal modes.", "The sums over the modes are given whether or not the crystal survives to each temperature, and leave out anharmonicity, thermal expansion and the spins' part.", "The forces are those of its calculated ferrimagnetic order at 0 K.", "An instability between the calculated wavevectors could be missed, as could a weak one to a uniform strain.", "The Debye temperature is that of a Debye spectrum with the same mean frequency, and can lie far from the usual one, which rests on the sound waves.", "The dispersion's lines are in the reciprocal axes of the conventional cell, and run from Γ up to the wave that doubles the primitive cell. A point with * is interpolated, which is least sure for the lowest branches, and can make a real mode imaginary. At ζ = 0 the longitudinal modes have their shift for that direction.", "Wavevectors q are in the reciprocal axes of the conventional cell.", "The remaining notes are on the crystal's structure and ground state.", "r²SCAN can choose the wrong magnetic order, or give one to a crystal that really has none."], "caution": "The crystal's structure or ground state is in some doubt; see the notes after the results.", "values": {"has_imaginary_modes": false, "highest_frequency_cm-1": 387, "optical_frequencies_at_gamma_cm-1": [160, 160, 170, 180, 200, 200, 221, 221, 222, 261, 261, 267, 267, 293, 297, 303, 310, 310, 329, 329, 331, 346, 346, 352, 352, 358, 364], "highest_longitudinal_frequency_at_gamma_cm-1": 377, "frequencies_at_zone_boundary_cm-1": {"q = (0, 0, 3/2)": [83, 83, 122, 168, 168, 171, 171, 184, 184, 200, 200, 219, 269, 269, 274, 274, 284, 286, 312, 313, 313, 323, 331, 331, 346, 346, 348, 348, 373, 387], "q = (1/2, 0, 1/2)": [93, 117, 125, 145, 151, 165, 166, 174, 186, 205, 207, 214, 253, 266, 269, 288, 294, 300, 302, 311, 313, 320, 330, 335, 349, 351, 352, 358, 367, 378], "q = (0, 1/2, 1)": [98, 120, 123, 134, 147, 150, 162, 163, 182, 206, 217, 235, 249, 259, 280, 289, 292, 295, 307, 307, 322, 323, 329, 337, 344, 348, 348, 356, 363, 375]}, "dispersion_cm-1": {"(ζ, 0, 0)": {"ζ = 0": [0, 0, 0, 160, 161, 170, 180, 200, 200, 221, 222, 222, 261, 261, 267, 269, 293, 297, 303, 310, 310, 329, 331, 331, 346, 346, 352, 358, 364, 375], "ζ = 3/4*": [85, 92, 119, 147, 157, 172, 176, 186, 190, 193, 199, 226, 253, 260, 271, 286, 293, 301, 306, 312, 316, 324, 330, 332, 345, 347, 351, 356, 366, 380], "ζ = 3/2": [98, 120, 123, 134, 147, 150, 162, 163, 182, 206, 217, 235, 249, 259, 280, 289, 292, 295, 307, 307, 322, 323, 329, 337, 344, 348, 348, 356, 363, 375]}, "(ζ, ζ, 0)": {"ζ = 0": [0, 0, 0, 160, 161, 170, 180, 200, 200, 221, 222, 222, 261, 261, 267, 269, 293, 297, 303, 310, 310, 329, 331, 331, 346, 346, 352, 358, 364, 375], "ζ = 1/3*": [112, 121, 129, 135, 136, 156, 162, 174, 181, 198, 219, 221, 266, 267, 272, 276, 291, 294, 304, 311, 314, 325, 326, 338, 344, 352, 353, 359, 360, 379], "ζ = 1/2": [98, 120, 123, 134, 147, 150, 162, 163, 182, 206, 217, 235, 249, 259, 280, 289, 292, 295, 307, 307, 322, 323, 329, 337, 344, 348, 348, 356, 363, 375]}, "(0, 0, ζ)": {"ζ = 0": [0, 0, 0, 160, 160, 171, 180, 200, 200, 221, 221, 238, 261, 261, 267, 267, 293, 298, 303, 310, 310, 329, 329, 331, 346, 346, 352, 352, 364, 377], "ζ = 3/4*": [57, 57, 81, 162, 162, 166, 180, 194, 194, 211, 211, 231, 264, 264, 271, 271, 289, 290, 309, 313, 313, 326, 331, 331, 345, 345, 351, 351, 369, 382], "ζ = 3/2": [83, 83, 122, 168, 168, 171, 171, 184, 184, 200, 200, 219, 269, 269, 274, 274, 284, 286, 312, 313, 313, 323, 331, 331, 346, 346, 348, 348, 373, 387]}}, "density_of_states": {"bin_width_cm-1": 20, "percent_of_modes": [0, 0, 0, 1, 2, 3, 4, 7, 7, 6, 6, 3, 4, 7, 9, 11, 10, 14, 6, 0]}, "mean_frequency_cm-1": 255, "mean_frequency_by_element_cm-1": {"Cr": 225, "S": 275}, "debye_temperature_of_the_mean_frequency_K": 490, "widest_gap_cm-1": 11, "branch_groups": [{"branches": 12, "range_cm-1": [0, 238], "kinetic_energy_percent": {"Cr": 61, "S": 39}}, {"branches": 18, "range_cm-1": [249, 387], "kinetic_energy_percent": {"S": 74, "Cr": 26}}], "zero_point_energy_meV_per_atom": 47.5, "vibrational_free_energy_meV_per_atom": {"50 K": 47, "100 K": 46, "200 K": 35, "298 K": 16, "600 K": -85, "1000 K": -276}, "vibrational_entropy_J_per_K_mol_atoms": {"50 K": 1.0, "100 K": 5.0, "200 K": 15.1, "298 K": 23.3, "600 K": 39.5, "1000 K": 51.9}, "isochoric_heat_capacity_J_per_K_mol_atoms": {"50 K": 2.7, "100 K": 9.9, "200 K": 18.7, "298 K": 21.8, "600 K": 24.1, "1000 K": 24.6}, "isochoric_specific_heat_at_298_K_J_per_g_K": 0.544, "mean_on_site_force_constant_N_per_m": {"Cr": 178, "S": 155}, "rms_displacement_along_one_axis_at_298_K_Å": {"Cr": 0.073, "S": 0.076}, "rms_displacement_along_one_axis_at_0_K_Å": {"Cr": 0.042, "S": 0.047}, "rms_displacement_by_axis_at_298_K_Å": {"Cr": {"c": 0.074, "perpendicular to c": 0.072}, "S": {"c": 0.08, "perpendicular to c": 0.074}}}, "measured": ["Measured: highest zone-centre phonon 363.5 cm⁻¹ (powder, Raman)."], "structure": {"cell": {"a": 5.958, "c": 16.806}, "sites": [["Cr", "3a", 0, 0, 0], ["Cr", "3b", 0, 0, 0.5], ["Cr", "6c", 0, 0, 0.1735], ["S", "18f", 0.0058, 0.3247, 0.0867]], "relaxed_in": "r²SCAN", "starting_structure": "a calculated one from the Materials Project"}, "ground_state": {"method": "r²SCAN", "program": "dft", "energy_above_hull_meV_per_atom": 0, "magnetic_order": "ferrimagnetic", "kind_of_order_is_decided_in_this_method": false}, "notes_on_the_results": {"notes": ["The zone's boundary is listed only where a wave doubles the cell. The softest mode there has 52% of its kinetic energy on Cr and 48% on S, and moves the atoms mostly perpendicular to c. Cr moves furthest.", "The remaining notes are on the crystal's structure and ground state.", "The magnetic order is undecided, since the runs disagree on how the lowest states rank. Its opposed Cr moments are equal, as in an antiferromagnet, and it counts as ferrimagnetic only because no symmetry relates their sites.", "Against the structure on which the magnetic orders were first compared, the lowest one's relaxation strains the crystal by up to 1.0% and shifts atoms by up to 0.08 Å.", "Without a U, the gap in r²SCAN of a compound with moments on an open d shell can be several times too narrow."]}, "run_times": {"this_property": ["r²SCAN single point, 51 runs (spin-polarised): from 19 s (10 atoms, 288 k-points) to 66 s (20 atoms, 144 k-points) on 16 vCPUs (AMD EPYC), summing to 36 min.", "PBEsol+U single point, 14 runs (10 atoms, spin-polarised): from 6 s (4×4×4 k-mesh) to 23 s (400 k-points) on 4 vCPUs (AMD EPYC), summing to 3.5 min.", "PBEsol+U search for the lowest filling of the orbitals, 2 runs (10 atoms, 16 k-points, spin-polarised, light settings): 3 to 4 s each on 4 vCPUs (AMD EPYC).", "PBEsol+U relaxation (10 atoms, 100 k-points, spin-polarised, 5 steps): 6 s on 16 vCPUs (AMD EPYC).", "PBEsol+U single point with band energies (10 atoms, 245 k-points, bands at 146 k-points, spin-polarised): 13 s on 16 vCPUs (AMD EPYC).", "PBEsol+U single point with band energies (10 atoms, 245 k-points, bands at 3 k-points, spin-polarised): 16 s on 4 vCPUs (AMD EPYC).", "PBEsol+U DFPT permittivity and Born charges with their ground state (10 atoms, 245 k-points, 2,016-point non-uniform k-mesh for the field's response in a reduced basis, spin-polarised): 13 min on 32 vCPUs (Intel Xeon).", "phonopy, phonon spectrum and thermal properties from given force constants (10 atoms): 5 s on 4 vCPUs (AMD EPYC).", "phonopy, phonon density of states from given force constants (10 atoms): 3 s on 4 vCPUs (AMD EPYC).", "phonopy, phonon dispersion from given force constants (10 atoms): 2 s on 4 vCPUs (AMD EPYC).", "Together these used 17 vCPU-hours."]}}